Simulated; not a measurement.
{"formula": "Ag3Ga2AlSe6", "space_group": "I-4", "property": "surface energy and band edges", "of": {"face": "(1 0 3)", "terminations": ["3 Ag, with 3 Se at 0.67 Å, 3 Ag at 1.32 Å, 3 Se at 2.15 Å and GaAl2 at 2.64 Å beneath it as cut", "3 Se, with 3 Ga at 0.48 Å beneath it as cut"]}, "method": {"name": "r²SCAN on a slab, with HSE06 for the band edges that are marked so", "program": "dft", "known_error": "In our tests on ten faces, ionisation energies were on average 0.4 eV off in HSE06 and 0.8 in r²SCAN, and up to 1.1 and 1.7 too low (MgO), and seven faces' affinities 0.3 and 0.4 eV off on average, and up to 0.9 and 1.2; the surface energy is untested."}, "notes": ["The cut breaks 8.0 Ag–Se (2.65 to 2.66 Å) and 2.7 Ga–Se (2.42 Å) bonds per nm², for the two new faces together.", "The slab's two sides differ, so its energy and stress are their means, and any pair of numbers is in the order of the terminations.", "The slab is bare and stoichiometric. A learned potential (PET-OMat) chose its cut and starting positions, from which r²SCAN relaxed it, with its middle held. A reconstruction may have been missed.", "The remaining notes are on the crystal's structure and ground state.", "r²SCAN puts Cu's and Ag's filled d levels too high, so such a compound's gap is typically 0.6 to 1.1 eV too narrow, and can close."], "caution": "Some of these results are doubtful; see the notes after them.", "values": {"mean_surface_energy_J_per_m2": 0.36, "ionisation_energy_eV": [5.6, 5.82], "electron_affinity_eV": [4.46, 4.68], "ionisation_energy_hse06_eV": [5.95, 6.19], "electron_affinity_hse06_eV": [4.26, 4.51], "mean_tensile_surface_stress_averaged_over_directions_N_per_m": 0.0, "outer_atoms_move_out_from_slab_middle_A": [{"Ag": -0.9}, {"Se": -0.09}]}, "structure": {"cell": {"a": 6.013, "c": 32.902}, "sites": [["Ag", "2a", 0, 0, 0], ["Ag", "2c", 0, 0.5, 0.25], ["Ag", "4e", 0, 0, 0.3341], ["Ag", "4f", 0, 0.5, 0.5832], ["Ga", "2b", 0, 0, 0.5], ["Ga", "2d", 0, 0.5, 0.75], ["Ga", "4e", 0, 0, 0.1667], ["Al", "4f", 0, 0.5, 0.0832], ["Se", "8g", 0.2147, 0.2506, 0.1244], ["Se", "8g", 0.2151, 0.251, 0.4581], ["Se", "8g", 0.2182, 0.2505, 0.7918]], "relaxed_in": "r²SCAN", "starting_structure": "a guess, made by putting other elements into another crystal's structure, and relaxing or resizing it with learned potentials", "slab": {"atoms": 72, "thickness_A": 15.8, "surface_cell": {"a": 6.01, "b": 19.0, "gamma": 99.1}}}, "ground_state": {"method": "r²SCAN", "program": "dft", "energy_above_hull_meV_per_atom": 0, "magnetic_order": "none"}, "notes_on_the_results": {"notes": ["Relaxing forms new Ag–Ag bonds of 2.86 Å.", "It moves Ag atoms by up to 1.1 Å, so the values are of a face that has rearranged, and may no longer end as it was cut.", "Another cut of this face gives 0.39 J/m², as the mean of its two sides."]}, "run_times": {"this_property": ["The learned potential PET-OMat, first guess at the structure, which DFT may not use (24 atoms): 11 s on 4 vCPUs (AMD EPYC).", "The learned potential PET-OMat, screening and relaxations of candidate slabs, 4 runs: from 86 s (at most 128 atoms, 1 face) to 7.6 min (at most 128 atoms, 12 faces) on 16 vCPUs (AMD EPYC), summing to 16 min.", "r²SCAN single point, 20 runs (cell with vacuum): from 17 s (48 atoms, 2 k-points) to 2.8 min (120 atoms, 6 k-points) on 16 vCPUs (AMD EPYC), summing to 24 min.", "r²SCAN single point, 3 runs (24 atoms): from 37 s (24 k-points) to 76 s (40 k-points) on 4 vCPUs (AMD EPYC), summing to 2.9 min.", "r²SCAN relaxation in a fixed cell, 10 runs (cell with vacuum): from 30 s (48 atoms, 3 k-points, 5 steps) to 3.1 min (120 atoms, 3 k-points, 6 steps) on 16 vCPUs (AMD EPYC), summing to 15 min.", "r²SCAN single point with band energies, 5 runs (cell with vacuum): from 2.5 min (72 atoms, 8 k-points, bands at 11 k-points) to 9.8 min (120 atoms, 6 k-points, bands at 17 k-points) on 16 vCPUs (AMD EPYC), summing to 26 min.", "r²SCAN single point with band energies (24 atoms, 25 k-points, bands at 1 k-point): 28 s on 4 vCPUs (AMD EPYC).", "HSE06 single point with band energies (24 atoms, 25 k-points, bands at 1 k-point): 45 s on 32 vCPUs (AMD EPYC).", "HSE06 single point, 5 runs (2 k-points, cell with vacuum): from 85 s (48 atoms) to 3.3 min (72 atoms) on 16 vCPUs (AMD EPYC), summing to 13 min.", "Together these used 26 vCPU-hours.", "These runs were for 5 cuts of its faces together."]}}